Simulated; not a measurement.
{"formula": "KPbMgCl6", "space_group": "P-31c", "property": "orbital make-up of the electronic states", "method": {"name": "r²SCAN+rVV10, with Löwdin's projections of the states", "program": "our DFT code", "known_error": "In our tests on 61 crystals, our DFT code and VASP agreed within 0.05 eV on a centre and 1 point on a share nine times in ten, but another choice of orbitals often changes a share by 10 to 60% of itself, and typically moves a centre by 0.1 eV, or by 0.3 for an early metal's d and 0.7 for a metal's p."}, "notes": ["Our DFT code projects the states on free atoms' orbitals, made orthogonal by Löwdin's method, and our own script averages over energy, so counts and shares are approximate.", "A shell's centre is the mean energy of the middle 80% of its filled states, over all its element's atoms, and its marks are the means around their 10% and 90% points. Its count includes its share of the bonds, so a formally empty shell has one too.", "Energies are from the valence-band top, and states are counted down to −17 eV. A shell may have gaps between its marks, so its centre is a mean and needn't be a level. Weight in a distant band can pull a mark far out, and the centre too.", "The shares of the highest filled and the lowest empty state are means over any states that are degenerate with them. Those within 0.3 eV can differ, since a flatter band nearby can outweigh that state.", "The rest of the states lies in shells that aren't named, such as most elements' outer s, or in no orbital, as between the atoms. Most metals' empty p shells aren't projected on, so their neighbours' counts and shares take in part of that weight.", "These states are calculated without spin–orbit coupling, which would split Pb 6p.", "The remaining notes are on the crystal's structure and ground state.", "r²SCAN+rVV10 can choose the wrong magnetic order, or give one to a crystal that really has none."], "caution": "The crystal's structure or ground state is in some doubt; see the notes after the results.", "values": {"filled_shells": {"K 3p": {"electrons_per_atom": 6.0, "centre_eV": -11.99, "lower_mark_eV": -12.0, "upper_mark_eV": -12.0}, "Pb 6s": {"electrons_per_atom": 1.7, "centre_eV": -6.72, "lower_mark_eV": -10.3, "upper_mark_eV": -0.3}, "Pb 6p": {"electrons_per_atom": 1.4, "centre_eV": null, "lower_mark_eV": null, "upper_mark_eV": -2.7}, "Cl 3p": {"electrons_per_atom": 5.6, "centre_eV": -2.23, "lower_mark_eV": -3.7, "upper_mark_eV": -1.4}}, "shares_within_0.3_eV_of_the_valence_band_top_percent": {"Cl 3p": 71, "Pb 6s": 27, "the rest": 2}, "shares_within_0.3_eV_of_the_conduction_band_bottom_percent": {"Cl 3p": 70, "Pb 6s": 28, "the rest": 2}, "shares_of_the_highest_filled_state_percent": {"Cl 3p": 72, "Pb 6s": 27, "the rest": 2}, "shares_of_the_lowest_empty_state_percent": {"Cl 3p": 69, "Pb 6s": 28, "the rest": 2}}, "structure": {"cell": {"a": 6.757, "c": 13.187}, "sites": [["K", "2b", 0, 0, 0], ["Pb", "2c", "1/3", "2/3", 0.25], ["Mg", "2d", "2/3", "1/3", 0.25], ["Cl", "12i", 0.023, 0.3811, 0.6372]], "relaxed_in": "r²SCAN+rVV10", "starting_structure": "a calculated one from the Alexandria database"}, "ground_state": {"method": "r²SCAN+rVV10", "program": "our DFT code", "energy_above_hull_meV_per_atom": 74, "magnetic_order": "antiferromagnetic", "kind_of_order_is_decided_in_this_method": false}, "notes_on_the_results": {"notes": ["Part of Pb 6p lies far down, among the s bands, which pull its lower mark down to −14.6 eV, and can pull its centre too, which comes out at −5.90 eV, so neither is given as a value.", "The highest energy at which K 3p holds most of the states is −11.96 eV, and the next band begins 4.40 eV above that.", "The remaining notes are on the crystal's structure and ground state.", "The magnetic order is undecided, since the lowest states are too close to rank with confidence.", "The gap depends on the order: in r²SCAN+rVV10 and on the same k-points, another state, with a net moment of 1.0 μB per formula unit, has a gap that is 0.14 eV narrower.", "The ground state's band edges weren't searched for again with spin–orbit coupling, so its gap with that may be too wide.", "In r²SCAN+rVV10, a gap as narrow as this crystal's is often half the real one, or less.", "By the formula's charges, its Pb has a partly filled s shell, so in the real crystal those ions may split into two valences, and have no moments. In our tests the lowest forms of BaBiO₃, SrBiO₃ and BiO₂ had two Bi sites and no moments."]}, "run_times": {"this_property": ["Our DFT code, r²SCAN+rVV10 single point with density of states (36 atoms, 45 k-points, 200-point k-mesh for the density of states, spin-polarised): 5.5 min on 16 vCPUs (Intel Xeon)."]}}